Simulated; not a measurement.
{"formula": "HgGeSe", "space_group": "P2_1/m", "property": "Seebeck coefficient against doping and temperature", "of": {"carriers": "holes"}, "method": {"name": "Boltzmann equation at a constant relaxation time, on HSE06's bands with spin–orbit coupling, as our own script fitted them to its levels and r²SCAN's", "program": "The DFT code and BoltzTraP2 26.3.1", "known_error": "In our tests on five undoped semimetals at 300 K, it had the wrong sign in two, and missed the measured coefficients by 8 to 79 μV/K, while it gave another, Fe₂VAl, a false gap of about 1 eV. In later tests with the DFT code on ScAs and WSi₂, whose bands overlap by over 1 eV, it had the right signs, and missed their small coefficients by up to 7 μV/K. Our only test on a doped crystal whose bands overlap by over 0.1 eV in r²SCAN was Cu₃SbSe₄, which is really a semiconductor, and there it missed measured coefficients by up to 370 μV/K."}, "notes": ["Each mass is that of one parabolic band with as many holes and the same conductivity or Seebeck coefficient. Those are of the holes alone, and count the undoped crystal's own among them.", "The values without an axis are for grains of all orientations side by side. In so low a symmetry the axes are the conductivity's principal ones, which are found anew at each doping and temperature.", "While one sign of carrier conducts, the coefficient depends on how the relaxation time changes with energy, and not on its length. The second set of values has scattering in proportion to the density of states, which in doped crystals missed measurements by more, nearly always falling short, and sometimes had the wrong sign. Among undoped semimetals it had the measured sign in CoSi, NbP, NbAs, TaAs and ScAs, but on r²SCAN's bands not in Fe₂VAl.", "Doping only moves the Fermi level in the static crystal's bands, which is crude at 10²¹ per cm³. Phonon drag and polarons are left out, and whether the crystal can be so doped or so heated isn't calculated."], "caution": "Some of these results are doubtful; see the notes after them.", "structure": {"cell": {"a": 4.224, "b": 3.904, "c": 8.849, "beta": 89.88}, "sites": [["Hg", "2e", 0.2521, 0.25, 0.474], ["Ge", "2e", 0.1779, 0.25, 0.1488], ["Se", "2e", 0.232, 0.25, 0.8503]], "relaxed_in": "r²SCAN+rVV10", "starting_structure": "a calculated one from the Alexandria database"}, "values": {"seebeck_coefficient_microvolt_per_K": null}, "ground_state": {"method": "r²SCAN+rVV10", "program": "dft", "energy_above_hull_meV_per_atom": 70, "magnetic_order": "none"}, "notes_on_the_results": {"notes": ["The interpolation misses further points by about 33 meV, which is more than our check allows. So the figures are only a guide, and aren't counted as this crystal's values.", "The bands are r²SCAN's, corrected by a fit to HSE06's own levels at 71 k-points. Near the edges the fit misses a point that is left out of it by about 16 meV, on average.", "The bands have an overlap of 2.50 eV, against an overlap of 2.15 eV in r²SCAN with spin–orbit coupling. A narrow gap or an overlap can change much with the method, and these results with it. HSE06 was made self-consistent on a thin k-mesh, which can widen a narrow gap by about 0.05 eV.", "Within 0.3 eV of their top, the valence bands have maxima at the zone-boundary point k = (0, 0, 0.5) (one valley). Here k is in the reciprocal axes of the conventional cell. Valleys with a barrier of under 15 meV between them count as one.", "BoltzTraP2 interpolated the bands from 605 k-points that symmetry leaves distinct, and misses further points in and around the overlap by about 33 meV.", "If the real crystal has a gap, even HSE06 may leave it too narrow or closed, since the structure was relaxed without one, which can move the bonds that set it.", "The undoped crystal's own electrons and holes change the coefficient by 10 μV/K or more up to 10²¹ per cm³ at 300 K, up to 10²¹ at 600 K and up to 10²¹ at 900 K, and the second set's often at heavier doping and lower temperature too. Those values, of which some even have their sign reversed, hang on the overlap, and on giving electrons and holes the same relaxation time.", "The undoped values hang on the overlap, and the coefficient above all on the assumption that electrons and holes have the same relaxation time.", "The highest power factor is sought among the dopings of 10¹⁷ to 10²¹ per cm³ that give the coefficient the carriers' own sign, and leave the Fermi level within 0.5 eV of the overlap. At 600 and 900 K it is still rising at one of those limits. At 300, 600 and 900 K its coefficient is under 100 μV/K in size, so the carriers' own conduction of heat would leave a poor thermoelectric.", "The remaining notes are on the crystal's structure and ground state.", "The crystal's relaxation moved far from the starting structure."]}, "run_times": {"this_property": ["r²SCAN single point, 2 runs (6 atoms): 7 s (64 k-points) and 18 s (576 k-points) on 4 vCPUs (AMD EPYC).", "r²SCAN single point with band energies (6 atoms, 294 k-points, bands at 400 k-points): 10 s on 16 vCPUs (AMD EPYC).", "r²SCAN+SOC single point with band energies, 9 runs (6 atoms, 360 k-points): from 15 s (bands at 22 k-points) to 28 s (bands at 101 k-points) on 16 vCPUs (AMD EPYC), summing to 3.5 min.", "Gaussian-process model of a hybrid's correction to the bands, 4 runs: 1 s each on 4 vCPUs (Intel Xeon), summing to 4 s.", "HSE06+SOC single point with band energies, 3 runs (6 atoms, 24 k-points, light settings): from 56 s (bands at 18 k-points) to 64 s (bands at 23 k-points) on 16 vCPUs (AMD EPYC), summing to 3.0 min.", "BoltzTraP2, band interpolation and Boltzmann transport (6 atoms, 9 bands, 605 irreducible k-points): 7 s on 4 vCPUs (Intel Xeon).", "BoltzTraP2, band interpolation and search for valleys (6 atoms, 9 bands, 605 irreducible k-points): 4 s on 4 vCPUs (Intel Xeon).", "Together these used 1.8 vCPU-hours."]}}